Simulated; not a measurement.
{"formula": "Ba3PtP", "space_group": "P2_1/c", "property": "relaxed structure and formation energy", "method": {"name": "r²SCAN+rVV10", "program": "our DFT code", "known_error": "On compounds with a large volume per atom in our tests, it missed measured formation enthalpies by 0.06 eV per atom and volumes by 1.7% on average. Its competing phases and elements may have used any of our builds. Put on one zero, their energies agreed within 0.13 meV per atom in nine of ten, but about one magnetic run in fifty ended in another state."}, "notes": ["A learned potential took the relaxation's first steps, and DFT finished it. No distortion of lower symmetry was looked for, except any that an order of spins or orbitals brings, so the crystal may be unstable against one.", "The values with spin–orbit coupling rest on a further run, with no atom moved and the spins started along c. All the others leave it out. In our tests on six compounds, our DFT code and VASP differed by 0.01 eV per atom on average in the coupling's effect on the formation energy.", "The hull is built from a list of measured and predicted phases of these elements, in the same method. Most of those were relaxed by a learned potential and then loosely by DFT, which in a few left the potential's cell as it was.", "In our tests the cohesive energies of 22 transition metals missed by 0.4 eV per atom on average, and a compound carries its elements' errors in proportion.", "The states at the Fermi level are averaged over about 0.1 eV.", "A label such as Ba1 counts that element's sites, in the structure's order.", "The formation energy is relative to bcc Ba, fcc Pt and black P (measured enthalpies usually start from red P or else from white P, which lies higher).", "Our list of phases has no other structure of this formula, so none was compared."], "caution": "Some of these results are doubtful; see the notes after them.", "structure": {"cell": {"a": 9.388, "b": 8.358, "c": 8.858, "beta": 99.11}, "sites": [["Ba", "4e", 0.0696, 0.0074, 0.2119], ["Ba", "4e", 0.2905, 0.1279, 0.5938], ["Ba", "4e", 0.3707, 0.7017, 0.4849], ["Pt", "4e", 0.0553, 0.679, 0.0155], ["P", "4e", 0.4188, 0.0569, 0.2697]], "relaxed_in": "r²SCAN+rVV10", "before_relaxation": {"source": "a calculated one from the Alexandria database", "space_group": "P2_1/c", "cell": {"a": 9.51, "b": 8.492, "c": 9.063, "beta": 99.68}, "sites": [["Ba", "4e", 0.0696, 0.0053, 0.2131], ["Ba", "4e", 0.2938, 0.1278, 0.5934], ["Ba", "4e", 0.3687, 0.6983, 0.4926], ["Pt", "4e", 0.0539, 0.6776, 0.0152], ["P", "4e", 0.4188, 0.0607, 0.2702]]}}, "values": {"formation_energy_eV_per_atom": -0.963, "energy_above_hull_meV_per_atom": 38, "cohesive_energy_eV_per_atom": 4.23, "band_gap_eV": 0.0, "states_at_fermi_level_per_eV_per_atom": 0.41, "unenhanced_sommerfeld_coefficient_mJ_per_K2_per_mol_of_atoms": 0.97, "density_g_per_cm3": 6.18, "volume_Å3_per_atom": 34.31, "magnetic_order": "ferromagnetic", "kind_of_order_is_decided_in_this_method": false, "net_moment_μB_per_formula_unit": 0.68, "formation_energy_with_spin_orbit_eV_per_atom": -0.934, "band_gap_with_spin_orbit_eV": 0.0, "states_at_fermi_level_with_spin_orbit_per_eV_per_atom": 0.44, "dimensions_of_bonding": 3, "is_polar": false, "nearest_neighbours_Å": {"Ba–Pt": 3.13, "Ba–P": 3.2}, "neighbours": {"Ba1": "4 Pt at 3.13 to 3.40 Å, 1 P at 3.26 Å and 3 Ba (1 at 3.78, 1 at 3.81 and 1 at 3.92 Å)", "Ba2": "3 P (2 at 3.20 and 1 at 3.34 Å), 2 Pt at 3.27 and 3.38 Å and 4 Ba at 3.65 to 3.92 Å", "Ba3": "1 Pt at 3.18 Å, 4 P at 3.30 to 3.59 Å and 2 Ba at 3.65 and 3.80 Å", "Pt": "7 Ba at 3.13 to 3.40 Å and 1 Pt at 3.17 Å", "P": "8 Ba at 3.20 to 3.59 Å"}, "lowest_mixture_of_other_formulas": [{"formula": "Ba3P2", "space_group": "I-42d", "share_of_atoms": 0.5, "formation_energy_eV_per_atom": -1.259, "structure_is_from": "the Materials Project"}, {"formula": "Ba3Pt2", "space_group": "R-3", "share_of_atoms": 0.5, "formation_energy_eV_per_atom": -0.743, "structure_is_by_analogy": true}], "energy_above_that_mixture_meV_per_atom": 38}, "notes_on_the_results": {"notes": ["Through its 1 P, Ba1 shares corners with 7 Ba (Ba–P–Ba 71 to 141°). Through its 3 P, Ba2 shares a face with 1 Ba, edges with 3 Ba, and corners with 12 Ba (Ba–P–Ba 71 to 150°). Through its 4 P, Ba3 shares a face with 1 Ba, edges with 6 Ba, and corners with 13 Ba (Ba–P–Ba 77 to 152°). That count leaves out Pt.", "The magnetic order is undecided, since a rougher run with opposed spins, which are slight within the atomic spheres, ended near or below parallel spins and wasn't followed up. DFT often gives a metal weak moments that the real one lacks, so this one's may not be real."]}, "run_times": {"relaxation_and_ground_state": ["The learned potential PET-MAD, first guess at the structure, which DFT may not use (20 atoms): 15 s on 4 vCPUs (AMD EPYC).", "Our DFT code, r²SCAN+rVV10 single point, 14 runs (20 atoms): from 13 s (3×3×3 k-mesh, spin-polarised) to 53 s (80 k-points, spin-polarised, light settings) on 16 vCPUs, summing to 7.0 min.", "Our DFT code, r²SCAN+rVV10 relaxation, 2 runs (20 atoms, 60 k-points, 6 steps): 27 s and 48 s (spin-polarised) on 16 vCPUs (AMD EPYC).", "Our DFT code, r²SCAN+rVV10 single point with band energies (20 atoms, 126 k-points, bands at 136 k-points, spin-polarised): 96 s on 16 vCPUs (AMD EPYC).", "Our DFT code, r²SCAN+rVV10 single point with density of states (20 atoms, 36 k-points, 288-point k-mesh for the density of states, spin-polarised): 58 s on 16 vCPUs (AMD EPYC).", "Our DFT code, r²SCAN+rVV10+SOC single point with density of states (20 atoms, 36 k-points, 288-point k-mesh for the density of states): 2.0 min on 16 vCPUs (AMD EPYC).", "Together these used 3.5 vCPU-hours."]}}